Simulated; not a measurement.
{"formula": "K2GeF6", "space_group": "P-3m1", "property": "point defect", "of": {"defect": "K vacancy"}, "method": {"name": "HSE06 supercell at one k-point, with the atoms held where r²SCAN left them after a search in PBEsol, and corrected for its size", "program": "VASP 6.6.1, with our DFT code for the band gap and the permittivities, and pydefect 0.10.1 for the correction", "known_error": "This sort of defect wasn't checked systematically, but donors' levels deeper than 0.1 eV were 0.3 eV from measured ones on average, and anion vacancies' 0.5 eV; it binds localised holes less deeply than our study in r²SCAN, by up to 2 eV in the widest gaps."}, "notes": ["Charges from +1 to −1 were calculated, in a supercell of 54 atoms whose images lie 9.7 Å apart. There, at one mean-value k-point, away from Γ, VASP relaxed eight defect structures with PBEsol, and then, with r²SCAN, the best at each charge that the defect held. A relaxation stops, often at its first step in the second functional, once it is predicted to gain under 4 meV more in the first or 8 meV in the second, and that gain is counted. One that runs out of steps may have up to 50 meV left. The size correction (after Kumagai and Oba) uses a static permittivity of 5.7 to 7.5 by axis.", "The remaining notes are on the crystal's structure and ground state.", "The gap of a halide in r²SCAN is typically 25 to 35% too narrow, by our tests."], "caution": "Some of these results are doubtful; see the notes after them.", "values": {"host_band_gap_eV": 8.74, "stable_charges": [0, -1], "further_charges_may_be_stable": true, "transition_levels": [{"charges": "0/-1", "above_valence_band_eV": 0.63, "below_conduction_band_eV": 8.12}]}, "structure": {"cell": {"a": 5.61, "c": 4.614}, "sites": [["K", "2d", "1/3", "2/3", 0.2991], ["Ge", "1a", 0, 0, 0], ["F", "6i", 0.1539, 0.8461, 0.7805]], "relaxed_in": "r²SCAN", "starting_structure": "a measured one from the Crystallography Open Database"}, "ground_state": {"method": "r²SCAN", "program": "our DFT code", "energy_above_hull_meV_per_atom": 0, "magnetic_order": "none"}, "notes_on_the_results": {"notes": ["VASP then ran HSE06 on two of the defect's structures and on the perfect cell, with the atoms held. Those are the states that were stable in r²SCAN or might become so, and the hybrid hasn't tested any other charge. The valence-band top is the perfect cell's highest level, moved by r²SCAN's step from its k-point to the true top, and the gap of 8.7 eV is HSE06's by our DFT code.", "As the Fermi level rises through the gap, the defect's charge goes from 0 to −1. (0/−1) lies 0.63 eV above the valence-band top and 8.12 eV below the conduction-band bottom. No positive state was found to be stable in the gap (but no starting structure put a second hole into the first one's distortion).", "Counting from the valence-band top, the study from r²SCAN's energies, in the same gap, has (0/−1) at 2.53 eV. That study's energy at a charge of 0 isn't plain r²SCAN's, whose self-interaction tends to spread a carrier. The trapped hole's energy is taken from its orbital, as calculated in the same structure without that carrier.", "At a charge of −1, its 12 nearest F (at first 2.82 to 2.96 Å away) move about 0.05 Å outwards. At a charge of 0, with one unpaired electron and 82% of the atoms' spin on one F, its 12 nearest F (at first 2.82 to 2.96 Å away) move by up to 0.2 Å outwards and 0.1 Å inwards.", "With self-interaction taken out, the study in r²SCAN traps a hole 2.53 eV from the valence-band top, at a charge of 0. Methods can differ by half an eV or more on such a carrier, even on one structure.", "HSE06 often makes so wide a gap too narrow, by a few tenths of an eV or, in the widest, by over 2 eV, so levels may lie further from one edge or both than is given, and one just inside the true gap may be missed."]}, "run_times": {"this_property": ["Our DFT code, r²SCAN single point (9 atoms, 80 k-points): 5 s on 4 vCPUs (AMD EPYC).", "Our DFT code, HSE06 single point with band energies (9 atoms, 48 k-points, bands at 2 k-points): 18 s on 16 vCPUs (AMD EPYC).", "Our DFT code, r²SCAN single point with band energies (9 atoms, 175 k-points, bands at 4 k-points): 7 s on 4 vCPUs (AMD EPYC).", "Our DFT code, r²SCAN DFPT Γ-point phonons, permittivity and Born charges with their ground state (9 atoms, 80 k-points, further k-points of its own for the field's response): 13 s on 16 vCPUs (AMD EPYC).", "pydefect, finite-size charge corrections, 18 runs: 2 to 4 s each on 4 vCPUs, summing to 41 s.", "Its runs, timed or not, include those on the perfect crystal, and the semilocal search for the defect's structures."]}}